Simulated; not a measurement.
{"material": "PtTe on AlGaN₂(000-1)", "family": "contacts to nitride semiconductors", "design": {"semiconductor": "AlGaN2", "face": "(000-1)", "contact": "PtTe"}, "name": "PtTe on AlGaN₂(000-1)", "semiconductor": "AlGaN2", "semiconductor_face": "(000-1)", "contact": "PtTe", "contact_structure": "relaxed from COD 8104022", "contact_space_group": "R-3m", "spin": "none, so any magnetic order is left out", "terminating_element": null, "segregated_element": null, "method": "Periodic cells of alternating semiconductor and contact, each with two interfaces and its own orientation of the contact, which takes the strain. The learned potential PET-MAD chose each cell's endings and arrangement. Our DFT code then relaxed all but the semiconductor's middle in r²SCAN (PAW, 480 eV). A barrier joins r²SCAN's Fermi level to the bulk's HSE06 band edges through the electrostatic potential in that middle, with spin–orbit coupling in the valence edge. It is the named face's, and the interface energy is the mean of that face's and the opposite one's. The interface energy is against the bulk semiconductor and the strained contact, whose strain energy is the learned potential's, at the chemical potentials given, which are in the middle of any range that is left free, and against the pure element for any added atoms. That with no reservoir has each cell at the potentials that favour it least, of those that the two crystals allow with the difference between the two mixed elements held as given. A relaxation has settled once its forces are under 0.12 eV/Å and the next step promises under 0.03 eV, or once they are under 0.35 eV/Å and two steps have gained under 0.03 eV.", "check_against_measurements": {"summary": "This method failed its comparison with measurements on such contacts. Against published electron barriers of 13 contacts on GaN and AlN, it was 1.16 eV off (root mean square), though studies of n-type and p-type layers differ by more than that among themselves. Within one study, the difference between two contacts was 1.00 eV off, which is worse than the 0.42 eV of predicting none. AlGaN₂, BN, most compounds and interface energies are unchecked. That comparison came before the search was made to favour stoichiometric faces, and a rerun of most of its cases was still worse than predicting none. The calculated gaps of GaN and AlN are 3.15 and 5.61 eV, against a measured 3.43 (Liu et al., MRS Proceedings) and 6.02 (Physical Review B 82, 075208, 2010). So these values are this method's, and aren't known to be a real contact's.", "properties": {}}, "notes": ["across this face the ordered alloy is a stack of pure planes, and each face is tried with only three of its four endings, so which parent compound's layer the contact meets, and a surplus of up to a plane, needn't be a preference", "on this polar face the barrier is rough, as the potential's slope in the semiconductor's middle is followed in a straight line to the face", "every interface is clean and at 0 K; the search lets the outer 3 to 4 Å of each crystal mix, which for a reactive metal can take up most or all of the contact, as that may be only 11 Å thick", "the search is short and can miss the lowest arrangement, and the barriers have no image lowering or band bending", "the k-mesh is shifted to leave out the zone's centre, so states at a band's very edge aren't sampled; a negative barrier means that the Fermi level lies in the band, and its size is rough", "VASP supplied the band edges' small steps from the k-mesh to the true extrema, and the spin–orbit shift", "the two mixed elements' chemical potentials differ as the energies of formation of AlN and GaN do, or as nearly as the contact allows", "in choosing the cells, any more or less N than a stoichiometric face has was priced at whichever end of the semiconductor's range of chemical potentials favours it least", "AlGaN₂ is an ordered crystal, which stands for the alloy with equal parts", "the search could add or remove outer atoms, so the element that meets the contact needn't be the one that usually ends this face"], "electron_barrier_eV": 2.6, "hole_barrier_eV": 1.59, "hse06_band_gap_eV": 4.18, "interface_energy_J_per_m2": 1.4, "interface_energy_with_no_reservoir_J_per_m2": 1.71, "values_are": "means over the cells", "cells_without_a_result": 0, "barrier_standard_error_eV": 0.38, "barrier_standard_error_is": "from these cells' scatter", "chemical_potentials_against_the_elements_eV": {"Al": -2.6, "Ga": -0.65, "N": -0.65, "Pt": -0.38, "Te": -0.38}, "cells": [{"contact_face": "(0001)", "contact_strains_percent": [4.6, 4.6], "area_angstrom2": 60.0, "formula": "Al35Ga34N63Pt16Te16", "electron_barrier_eV": 2.21, "hole_barrier_eV": 1.97, "interface_energy_J_per_m2": 1.09, "rough_electron_barrier_at_the_opposite_face_eV": 1.8, "k_mesh": [4, 4, 1], "largest_force_eV_per_angstrom": 0.091, "relaxation_settled": true, "thickest_mixed_layer_angstrom": 0.0, "contact_atoms": 32, "contact_atoms_over_3.6_angstrom_from_the_semiconductors": 16, "structure_from_the_learned_potential": {"lattice_angstrom": [[6.291, 5.448, 0.0], [-7.864, 2.724, 0.0], [1.361, -0.649, 38.045]], "species": ["Te", "Pt", "Te", "Te", "Pt", "Te", "Pt", "Al", "Al", "Al", "Al", "Al", "Al", "Al", "N", "N", "N", "N", "N", "N", "N", "Ga", "Ga", "Ga", "Ga", "Ga", "Ga", "Ga", "N", "N", "N", "N", "N", "N", "N", "Al", "Al", "Al", "Al", "Al", "Al", "Al", "N", "N", "N", "N", "N", "N", "N", "Ga", "Ga", "Ga", "Ga", "Ga", "Ga", "Ga", "N", "N", "N", "N", "N", "N", "N", "Al", "Al", "Al", "Al", "Al", "Al", "Al", "N", "N", "N", "N", "N", "N", "N", "Ga", "Ga", "Ga", "Ga", "Ga", "Ga", "Ga", "N", "N", "N", "N", "N", "N", "N", "Al", "Al", "Al", "Al", "Al", "Al", "Al", "N", "N", "N", "N", "N", "N", "N", "Ga", "Ga", "Ga", "Ga", "Ga", "Ga", "Ga", "N", "N", "N", "N", "N", "N", "N", "Al", "Al", "Al", "Al", "Al", "Al", "Al", "N", "N", "N", "N", "N", "N", "N", "Ga", "Ga", "Ga", "Pt", "Ga", "Ga", "Ga", "Pt", "Pt", "Pt", "Pt", "Te", "Te", "Te", "Te", "Te", "Te", "Te", "Te", "Pt", "Pt", "Pt", "Pt", "Pt", "Pt", "Pt", "Pt", "Te", "Te", "Te", "Te"], "cartesian_positions_angstrom": [[0.212, 0.333, -13.068], [-1.062, 2.669, -13.025], [-0.207, 5.155, -13.061], [-3.676, 5.849, -13.031], [2.426, 5.06, -12.943], [-3.657, 2.216, -12.988], [1.652, 2.488, -12.928], [-1.541, 2.71, -10.567], [3.086, 5.42, -10.539], [1.583, 2.714, -10.509], [-4.655, 2.716, -10.444], [-7.85, 2.728, -10.432], [-3.166, 5.478, -10.399], [-0.011, 5.431, -10.409], [-1.603, 0.886, -9.968], [-3.103, 3.654, -9.921], [-6.249, 3.615, -9.918], [-1.577, 6.362, -9.903], [1.549, 6.358, -9.892], [0.012, 3.612, -9.898], [3.123, 3.633, -9.861], [-1.589, 0.906, -7.963], [0.003, 3.616, -7.925], [-3.128, 3.634, -7.926], [-6.276, 3.634, -7.926], [3.132, 3.637, -7.905], [1.572, 6.354, -7.912], [-1.574, 6.359, -7.904], [-0.004, 0.012, -7.301], [-0.003, 5.44, -7.282], [-4.706, 2.727, -7.284], [-3.147, 5.449, -7.279], [-1.571, 2.712, -7.288], [3.145, 5.453, -7.275], [1.57, 2.717, -7.268], [-4.714, 2.725, -5.376], [-3.145, 5.447, -5.373], [-1.571, 2.719, -5.38], [0.001, 5.445, -5.374], [-0.001, 0.004, -5.384], [1.572, 2.722, -5.369], [3.149, 5.45, -5.373], [-6.29, 3.628, -4.817], [3.145, 3.632, -4.814], [-3.142, 3.631, -4.816], [-1.572, 6.358, -4.821], [-1.571, 0.906, -4.814], [-0.002, 3.63, -4.814], [1.572, 6.355, -4.817], [-6.291, 3.632, -2.846], [3.145, 3.632, -2.846], [-3.145, 3.632, -2.846], [-1.573, 6.356, -2.846], [-1.573, 0.908, -2.846], [0.0, 3.632, -2.846], [1.573, 6.356, -2.846], [-4.718, 2.724, -2.178], [-3.145, 5.448, -2.178], [-1.573, 2.724, -2.178], [0.0, 5.448, -2.178], [0.0, 0.0, -2.178], [1.573, 2.724, -2.178], [3.145, 5.448, -2.178], [-4.718, 2.724, -0.286], [-3.145, 5.448, -0.286], [-1.573, 2.724, -0.286], [0.0, 5.448, -0.286], [0.0, 0.0, -0.286], [1.573, 2.724, -0.286], [3.145, 5.448, -0.286], [-6.291, 3.632, 0.286], [3.145, 3.632, 0.286], [-3.145, 3.632, 0.286], [-1.573, 6.356, 0.286], [-1.573, 0.908, 0.286], [0.0, 3.632, 0.286], [1.573, 6.356, 0.286], [-6.291, 3.632, 2.252], [3.145, 3.632, 2.252], [-3.145, 3.632, 2.252], [-1.573, 6.356, 2.252], [-1.573, 0.908, 2.252], [0.0, 3.632, 2.252], [1.573, 6.356, 2.252], [-4.718, 2.724, 2.919], [-3.145, 5.448, 2.919], [-1.573, 2.724, 2.919], [0.0, 5.448, 2.919], [0.0, 0.0, 2.919], [1.573, 2.724, 2.919], [3.145, 5.448, 2.919], [-4.718, 2.725, 4.808], [-3.145, 5.447, 4.808], [-1.571, 2.726, 4.811], [0.002, 5.448, 4.808], [0.001, -0.002, 4.814], [1.576, 2.725, 4.808], [3.144, 5.449, 4.808], [-6.288, 3.634, 5.391], [3.147, 3.633, 5.393], [-3.148, 3.633, 5.39], [-1.572, 6.348, 5.395], [-1.576, 0.907, 5.382], [0.006, 3.634, 5.392], [1.57, 6.358, 5.397], [3.146, 3.637, 7.346], [-3.152, 3.635, 7.344], [-1.582, 0.909, 7.337], [0.01, 3.639, 7.349], [-6.28, 3.636, 7.347], [1.568, 6.356, 7.355], [-1.572, 6.343, 7.353], [-1.57, 8.17, 7.974], [-1.572, 2.735, 7.986], [3.137, 5.446, 8.028], [1.58, 2.729, 8.035], [-4.715, 2.72, 8.042], [-3.156, 5.447, 8.04], [0.003, 5.448, 8.055], [-0.012, 0.022, 9.838], [-1.571, 2.728, 9.86], [3.152, 5.456, 9.92], [1.586, 2.738, 9.922], [-3.172, 5.43, 9.927], [-4.705, 2.722, 9.935], [0.01, 5.436, 9.952], [-1.569, 0.929, 10.379], [-6.297, 3.626, 10.456], [-1.582, 6.365, 10.447], [-0.007, 3.618, 10.498], [-3.128, 3.621, 10.504], [1.573, 6.353, 10.549], [3.142, 3.644, 10.56], [-1.865, 6.642, 12.313], [-6.585, 3.582, 12.394], [-0.139, 3.189, 12.432], [-1.336, 0.842, 12.503], [-2.844, 3.341, 12.463], [1.783, 6.365, 12.515], [3.249, 3.994, 12.552], [-4.819, 3.012, 13.913], [-3.042, 5.371, 14.05], [1.238, 4.398, 14.044], [-0.432, 6.555, 14.313], [5.312, 5.423, 14.971], [2.524, 2.425, 15.399], [-1.059, 4.25, 15.593], [2.025, 6.51, 15.722], [0.356, 1.829, 18.319], [-3.573, 3.223, 18.336], [3.493, 4.556, 18.34], [-0.421, 5.911, 18.34], [-2.006, 1.391, 19.447], [-5.921, 2.777, 19.473], [1.136, 4.1, 19.463], [-2.784, 5.49, 19.478], [-5.144, 5.041, 20.895], [-1.23, 3.651, 20.88], [-1.992, 7.775, 20.883], [1.943, 6.381, 20.876], [0.358, 1.875, 22.04], [-3.59, 3.205, 22.009], [3.536, 4.559, 22.027], [-0.426, 5.934, 21.919]]}, "structure_relaxed_in_r2scan": {"lattice_angstrom": [[6.291, 5.448, 0.0], [-7.864, 2.724, 0.0], [1.269, -0.668, 38.21]], "species": ["Te", "Pt", "Te", "Te", "Pt", "Te", "Pt", "Al", "Al", "Al", "Al", "Al", "Al", "Al", "N", "N", "N", "N", "N", "N", "N", "Ga", "Ga", "Ga", "Ga", "Ga", "Ga", "Ga", "N", "N", "N", "N", "N", "N", "N", "Al", "Al", "Al", "Al", "Al", "Al", "Al", "N", "N", "N", "N", "N", "N", "N", "Ga", "Ga", "Ga", "Ga", "Ga", "Ga", "Ga", "N", "N", "N", "N", "N", "N", "N", "Al", "Al", "Al", "Al", "Al", "Al", "Al", "N", "N", "N", "N", "N", "N", "N", "Ga", "Ga", "Ga", "Ga", "Ga", "Ga", "Ga", "N", "N", "N", "N", "N", "N", "N", "Al", "Al", "Al", "Al", "Al", "Al", "Al", "N", "N", "N", "N", "N", "N", "N", "Ga", "Ga", "Ga", "Ga", "Ga", "Ga", "Ga", "N", "N", "N", "N", "N", "N", "N", "Al", "Al", "Al", "Al", "Al", "Al", "Al", "N", "N", "N", "N", "N", "N", "N", "Ga", "Ga", "Ga", "Pt", "Ga", "Ga", "Ga", "Pt", "Pt", "Pt", "Pt", "Te", "Te", "Te", "Te", "Te", "Te", "Te", "Te", "Pt", "Pt", "Pt", "Pt", "Pt", "Pt", "Pt", "Pt", "Te", "Te", "Te", "Te"], "cartesian_positions_angstrom": [[0.235, 0.364, -13.094], [-1.13, 2.706, -13.008], [-0.151, 5.137, -13.07], [-3.708, 5.824, -13.06], [2.468, 5.092, -12.961], [-3.676, 2.245, -13.023], [1.6, 2.559, -12.913], [-1.547, 2.714, -10.574], [3.089, 5.417, -10.572], [1.587, 2.714, -10.506], [-4.656, 2.708, -10.468], [-7.852, 2.734, -10.457], [-3.177, 5.475, -10.433], [-0.008, 5.42, -10.418], [-1.601, 0.888, -9.958], [-3.11, 3.653, -9.913], [-6.25, 3.612, -9.911], [-1.581, 6.36, -9.913], [1.552, 6.353, -9.888], [0.012, 3.604, -9.881], [3.125, 3.636, -9.853], [-1.59, 0.904, -7.977], [0.002, 3.613, -7.931], [-3.13, 3.636, -7.942], [-6.274, 3.63, -7.939], [3.133, 3.637, -7.917], [1.573, 6.352, -7.929], [-1.577, 6.358, -7.929], [-0.004, 0.008, -7.296], [-0.005, 5.442, -7.277], [-4.706, 2.724, -7.276], [-3.146, 5.449, -7.272], [-1.574, 2.71, -7.279], [3.145, 5.452, -7.267], [1.572, 2.713, -7.259], [-4.715, 2.724, -5.381], [-3.145, 5.447, -5.378], [-1.574, 2.718, -5.384], [-0.002, 5.446, -5.381], [-0.002, 0.002, -5.391], [1.572, 2.72, -5.373], [3.147, 5.449, -5.377], [-6.291, 3.627, -4.808], [3.146, 3.631, -4.806], [-3.144, 3.631, -4.807], [-1.573, 6.358, -4.811], [-1.571, 0.906, -4.807], [-0.002, 3.63, -4.808], [1.572, 6.355, -4.808], [-6.291, 3.632, -2.846], [3.145, 3.632, -2.846], [-3.145, 3.632, -2.846], [-1.573, 6.356, -2.846], [-1.573, 0.908, -2.846], [0.0, 3.632, -2.846], [1.573, 6.356, -2.846], [-4.718, 2.724, -2.178], [-3.145, 5.448, -2.178], [-1.573, 2.724, -2.178], [0.0, 5.448, -2.178], [0.0, 0.0, -2.178], [1.573, 2.724, -2.178], [3.145, 5.448, -2.178], [-4.718, 2.724, -0.286], [-3.145, 5.448, -0.286], [-1.573, 2.724, -0.286], [0.0, 5.448, -0.286], [0.0, 0.0, -0.286], [1.573, 2.724, -0.286], [3.145, 5.448, -0.286], [-6.291, 3.632, 0.286], [3.145, 3.632, 0.286], [-3.145, 3.632, 0.286], [-1.573, 6.356, 0.286], [-1.573, 0.908, 0.286], [0.0, 3.632, 0.286], [1.573, 6.356, 0.286], [-6.291, 3.632, 2.252], [3.145, 3.632, 2.252], [-3.145, 3.632, 2.252], [-1.573, 6.356, 2.252], [-1.573, 0.908, 2.252], [0.0, 3.632, 2.252], [1.573, 6.356, 2.252], [-4.718, 2.724, 2.919], [-3.145, 5.448, 2.919], [-1.573, 2.724, 2.919], [0.0, 5.448, 2.919], [0.0, 0.0, 2.919], [1.573, 2.724, 2.919], [3.145, 5.448, 2.919], [-4.717, 2.726, 4.814], [-3.144, 5.449, 4.815], [-1.57, 2.728, 4.818], [0.002, 5.449, 4.814], [0.003, -0.001, 4.821], [1.576, 2.726, 4.814], [3.144, 5.45, 4.815], [-6.284, 3.636, 5.383], [3.148, 3.635, 5.384], [-3.148, 3.635, 5.382], [-1.57, 6.351, 5.386], [-1.574, 0.909, 5.372], [0.007, 3.636, 5.384], [1.571, 6.359, 5.388], [3.147, 3.639, 7.348], [-3.151, 3.635, 7.348], [-1.578, 0.912, 7.336], [0.014, 3.642, 7.352], [-6.274, 3.64, 7.35], [1.569, 6.361, 7.357], [-1.567, 6.344, 7.355], [-1.565, 8.174, 7.952], [-1.568, 2.735, 7.969], [3.141, 5.451, 8.004], [1.583, 2.731, 8.02], [-4.712, 2.723, 8.029], [-3.152, 5.449, 8.015], [0.008, 5.45, 8.038], [-0.004, 0.028, 9.828], [-1.566, 2.73, 9.857], [3.155, 5.461, 9.907], [1.583, 2.744, 9.925], [-3.168, 5.432, 9.915], [-4.707, 2.728, 9.943], [0.02, 5.438, 9.954], [-1.56, 0.924, 10.345], [-6.296, 3.636, 10.44], [-1.576, 6.372, 10.409], [-0.006, 3.623, 10.479], [-3.124, 3.624, 10.475], [1.583, 6.36, 10.533], [3.149, 3.649, 10.526], [-1.852, 6.642, 12.271], [-6.604, 3.625, 12.39], [-0.204, 3.212, 12.439], [-1.352, 0.795, 12.49], [-2.824, 3.362, 12.437], [1.839, 6.393, 12.515], [3.263, 4.035, 12.509], [-4.797, 3.075, 13.865], [-3.054, 5.385, 14.011], [1.254, 4.414, 14.006], [-0.398, 6.569, 14.244], [5.288, 5.329, 14.948], [2.538, 2.472, 15.379], [-1.033, 4.334, 15.607], [1.942, 6.58, 15.724], [0.352, 1.781, 18.367], [-3.606, 3.156, 18.357], [3.446, 4.514, 18.397], [-0.481, 5.832, 18.398], [-2.012, 1.353, 19.468], [-5.942, 2.722, 19.52], [1.116, 4.052, 19.526], [-2.83, 5.44, 19.533], [-5.161, 5.01, 20.98], [-1.232, 3.617, 20.919], [-2.008, 7.745, 20.924], [1.961, 6.347, 20.908], [0.332, 1.846, 22.095], [-3.569, 3.176, 22.026], [3.542, 4.542, 22.09], [-0.405, 5.915, 21.92]]}}, {"contact_face": "(0001)", "contact_strains_percent": [4.6, 4.6], "area_angstrom2": 60.0, "formula": "Al35Ga28N63Pt13Te15", "electron_barrier_eV": 2.98, "hole_barrier_eV": 1.21, "interface_energy_J_per_m2": 1.71, "rough_electron_barrier_at_the_opposite_face_eV": 1.53, "k_mesh": [4, 4, 1], "largest_force_eV_per_angstrom": 0.049, "relaxation_settled": true, "thickest_mixed_layer_angstrom": 0.0, "contact_atoms": 28, "contact_atoms_over_3.6_angstrom_from_the_semiconductors": 16, "structure_from_the_learned_potential": {"lattice_angstrom": [[6.291, 5.448, 0.0], [-7.864, 2.724, 0.0], [-1.246, 0.442, 35.062]], "species": ["Te", "Pt", "Te", "Te", "Te", "Pt", "Pt", "Al", "Al", "Al", "Al", "Al", "Al", "Al", "N", "N", "N", "N", "N", "N", "N", "Ga", "Ga", "Ga", "Ga", "Ga", "Ga", "Ga", "N", "N", "N", "N", "N", "N", "N", "Al", "Al", "Al", "Al", "Al", "Al", "Al", "N", "N", "N", "N", "N", "N", "N", "Ga", "Ga", "Ga", "Ga", "Ga", "Ga", "Ga", "N", "N", "N", "N", "N", "N", "N", "Al", "Al", "Al", "Al", "Al", "Al", "Al", "N", "N", "N", "N", "N", "N", "N", "Ga", "Ga", "Ga", "Ga", "Ga", "Ga", "Ga", "N", "N", "N", "N", "N", "N", "N", "Al", "Al", "Al", "Al", "Al", "Al", "Al", "N", "N", "N", "N", "N", "N", "N", "Ga", "Ga", "Ga", "Ga", "Ga", "Ga", "Ga", "N", "N", "N", "N", "N", "N", "N", "Al", "Al", "Al", "Al", "Al", "Al", "Al", "N", "N", "N", "N", "N", "N", "N", "Te", "Te", "Pt", "Te", "Pt", "Te", "Te", "Te", "Te", "Pt", "Pt", "Pt", "Pt", "Pt", "Pt", "Pt", "Pt", "Te", "Te", "Te", "Te"], "cartesian_positions_angstrom": [[-4.527, 3.059, -13.1], [-3.082, 5.229, -13.039], [-0.518, 5.812, -13.055], [2.977, 5.138, -13.077], [-0.482, 2.17, -12.982], [2.095, 2.672, -12.888], [5.6, 5.026, -12.833], [-3.135, 5.438, -10.575], [1.593, 2.715, -10.5], [6.243, 5.43, -10.486], [-4.705, 2.731, -10.448], [-1.512, 2.713, -10.456], [-0.024, 5.471, -10.412], [3.14, 5.433, -10.414], [-3.106, 3.619, -9.938], [-6.313, 3.612, -9.945], [1.567, 6.361, -9.919], [3.166, 3.614, -9.904], [0.032, 3.654, -9.907], [-1.598, 6.352, -9.873], [-1.597, 0.913, -9.88], [-3.131, 3.637, -7.943], [-6.302, 3.627, -7.942], [3.155, 3.616, -7.929], [-1.589, 6.356, -7.914], [0.012, 3.636, -7.915], [-1.576, 0.909, -7.904], [1.571, 6.359, -7.912], [-4.714, 2.733, -7.301], [3.14, 5.44, -7.283], [1.576, 2.715, -7.287], [-1.566, 2.73, -7.282], [-0.002, 5.453, -7.28], [-0.001, 0.001, -7.275], [-3.147, 5.438, -7.27], [-4.716, 2.727, -5.384], [-3.146, 5.444, -5.37], [-1.571, 2.726, -5.374], [0.001, 5.449, -5.373], [0.003, 0.0, -5.372], [1.575, 2.721, -5.378], [3.145, 5.445, -5.375], [-6.288, 3.63, -4.817], [3.144, 3.63, -4.815], [-3.145, 3.629, -4.815], [-1.573, 6.355, -4.815], [-1.574, 0.907, -4.818], [0.002, 3.631, -4.818], [1.573, 6.358, -4.821], [-6.291, 3.632, -2.846], [3.145, 3.632, -2.846], [-3.145, 3.632, -2.846], [-1.573, 6.356, -2.846], [-1.573, 0.908, -2.846], [0.0, 3.632, -2.846], [1.573, 6.356, -2.846], [-4.718, 2.724, -2.178], [-3.145, 5.448, -2.178], [-1.573, 2.724, -2.178], [0.0, 5.448, -2.178], [0.0, 0.0, -2.178], [1.573, 2.724, -2.178], [3.145, 5.448, -2.178], [-4.718, 2.724, -0.286], [-3.145, 5.448, -0.286], [-1.573, 2.724, -0.286], [0.0, 5.448, -0.286], [0.0, 0.0, -0.286], [1.573, 2.724, -0.286], [3.145, 5.448, -0.286], [-6.291, 3.632, 0.286], [3.145, 3.632, 0.286], [-3.145, 3.632, 0.286], [-1.573, 6.356, 0.286], [-1.573, 0.908, 0.286], [0.0, 3.632, 0.286], [1.573, 6.356, 0.286], [-6.291, 3.632, 2.252], [3.145, 3.632, 2.252], [-3.145, 3.632, 2.252], [-1.573, 6.356, 2.252], [-1.573, 0.908, 2.252], [0.0, 3.632, 2.252], [1.573, 6.356, 2.252], [-4.718, 2.724, 2.919], [-3.145, 5.448, 2.919], [-1.573, 2.724, 2.919], [0.0, 5.448, 2.919], [0.0, 0.0, 2.919], [1.573, 2.724, 2.919], [3.145, 5.448, 2.919], [-4.717, 2.725, 4.812], [-3.141, 5.45, 4.821], [-1.572, 2.72, 4.818], [-0.002, 5.451, 4.818], [-0.0, -0.001, 4.826], [1.573, 2.723, 4.813], [3.15, 5.452, 4.819], [-6.282, 3.632, 5.39], [3.141, 3.631, 5.375], [-3.149, 3.628, 5.384], [-1.571, 6.356, 5.391], [-1.572, 0.91, 5.39], [0.001, 3.631, 5.379], [1.573, 6.361, 5.383], [-3.147, 3.631, 7.347], [1.577, 6.347, 7.346], [3.135, 3.628, 7.335], [-0.008, 3.64, 7.342], [-6.288, 3.63, 7.357], [-1.563, 0.916, 7.378], [-1.566, 6.365, 7.381], [0.018, 0.016, 8.0], [-3.165, 5.442, 7.979], [3.141, 5.437, 7.989], [-1.578, 2.747, 8.008], [0.018, 5.446, 8.002], [1.56, 2.724, 8.015], [-4.714, 2.711, 8.06], [-3.104, 5.518, 9.873], [3.243, 5.439, 9.886], [6.212, 5.419, 9.938], [-1.533, 2.661, 9.919], [-0.082, 5.452, 9.913], [1.547, 2.785, 9.903], [-4.712, 2.694, 9.945], [-1.576, 6.372, 10.358], [-1.576, 0.917, 10.388], [3.146, 3.611, 10.421], [-6.291, 3.649, 10.459], [-3.139, 3.648, 10.461], [1.599, 6.288, 10.492], [-0.029, 3.654, 10.476], [-2.908, 3.976, 12.496], [-6.216, 3.874, 12.532], [3.126, 3.413, 12.546], [1.774, 5.711, 12.522], [-0.299, 4.12, 12.579], [3.272, 3.304, 15.194], [-0.588, 4.536, 15.17], [0.112, 0.494, 15.307], [-3.762, 1.934, 15.342], [-5.382, 3.735, 16.347], [-1.406, 2.327, 16.416], [-2.209, 6.392, 16.327], [1.716, 5.093, 16.369], [4.079, 5.497, 17.795], [0.137, 6.903, 17.765], [0.948, 2.793, 17.824], [-3.002, 4.142, 17.784], [3.319, 3.226, 18.977], [-0.632, 4.629, 18.878], [0.128, 0.523, 18.916], [-3.793, 1.879, 18.89]]}, "structure_relaxed_in_r2scan": {"lattice_angstrom": [[6.291, 5.448, 0.0], [-7.864, 2.724, 0.0], [-1.213, 0.433, 35.191]], "species": ["Te", "Pt", "Te", "Te", "Te", "Pt", "Pt", "Al", "Al", "Al", "Al", "Al", "Al", "Al", "N", "N", "N", "N", "N", "N", "N", "Ga", "Ga", "Ga", "Ga", "Ga", "Ga", "Ga", "N", "N", "N", "N", "N", "N", "N", "Al", "Al", "Al", "Al", "Al", "Al", "Al", "N", "N", "N", "N", "N", "N", "N", "Ga", "Ga", "Ga", "Ga", "Ga", "Ga", "Ga", "N", "N", "N", "N", "N", "N", "N", "Al", "Al", "Al", "Al", "Al", "Al", "Al", "N", "N", "N", "N", "N", "N", "N", "Ga", "Ga", "Ga", "Ga", "Ga", "Ga", "Ga", "N", "N", "N", "N", "N", "N", "N", "Al", "Al", "Al", "Al", "Al", "Al", "Al", "N", "N", "N", "N", "N", "N", "N", "Ga", "Ga", "Ga", "Ga", "Ga", "Ga", "Ga", "N", "N", "N", "N", "N", "N", "N", "Al", "Al", "Al", "Al", "Al", "Al", "Al", "N", "N", "N", "N", "N", "N", "N", "Te", "Te", "Pt", "Te", "Pt", "Te", "Te", "Te", "Te", "Pt", "Pt", "Pt", "Pt", "Pt", "Pt", "Pt", "Pt", "Te", "Te", "Te", "Te"], "cartesian_positions_angstrom": [[-4.503, 3.087, -13.122], [-3.131, 5.289, -13.004], [-0.568, 5.831, -13.07], [2.991, 5.124, -13.093], [-0.515, 2.217, -13.015], [2.017, 2.706, -12.908], [5.595, 5.074, -12.851], [-3.129, 5.439, -10.552], [1.593, 2.715, -10.512], [6.25, 5.422, -10.513], [-4.701, 2.735, -10.461], [-1.51, 2.708, -10.463], [-0.029, 5.473, -10.434], [3.146, 5.42, -10.416], [-3.102, 3.616, -9.93], [-6.309, 3.611, -9.941], [1.57, 6.36, -9.926], [3.165, 3.606, -9.888], [0.033, 3.654, -9.906], [-1.593, 6.353, -9.858], [-1.59, 0.908, -9.88], [-3.127, 3.633, -7.945], [-6.3, 3.624, -7.952], [3.155, 3.613, -7.927], [-1.585, 6.355, -7.914], [0.014, 3.637, -7.926], [-1.573, 0.907, -7.914], [1.572, 6.357, -7.928], [-4.713, 2.729, -7.3], [3.141, 5.44, -7.281], [1.576, 2.712, -7.283], [-1.561, 2.727, -7.279], [0.003, 5.452, -7.276], [0.001, 0.001, -7.27], [-3.144, 5.434, -7.263], [-4.715, 2.725, -5.387], [-3.145, 5.443, -5.37], [-1.57, 2.724, -5.376], [0.003, 5.448, -5.375], [0.003, -0.0, -5.373], [1.574, 2.719, -5.38], [3.144, 5.445, -5.377], [-6.287, 3.629, -4.815], [3.145, 3.63, -4.814], [-3.144, 3.628, -4.814], [-1.572, 6.354, -4.813], [-1.573, 0.907, -4.816], [0.004, 3.631, -4.816], [1.575, 6.358, -4.818], [-6.291, 3.632, -2.846], [3.145, 3.632, -2.846], [-3.145, 3.632, -2.846], [-1.573, 6.356, -2.846], [-1.573, 0.908, -2.846], [0.0, 3.632, -2.846], [1.573, 6.356, -2.846], [-4.718, 2.724, -2.178], [-3.145, 5.448, -2.178], [-1.573, 2.724, -2.178], [0.0, 5.448, -2.178], [0.0, 0.0, -2.178], [1.573, 2.724, -2.178], [3.145, 5.448, -2.178], [-4.718, 2.724, -0.286], [-3.145, 5.448, -0.286], [-1.573, 2.724, -0.286], [0.0, 5.448, -0.286], [0.0, 0.0, -0.286], [1.573, 2.724, -0.286], [3.145, 5.448, -0.286], [-6.291, 3.632, 0.286], [3.145, 3.632, 0.286], [-3.145, 3.632, 0.286], [-1.573, 6.356, 0.286], [-1.573, 0.908, 0.286], [0.0, 3.632, 0.286], [1.573, 6.356, 0.286], [-6.291, 3.632, 2.252], [3.145, 3.632, 2.252], [-3.145, 3.632, 2.252], [-1.573, 6.356, 2.252], [-1.573, 0.908, 2.252], [0.0, 3.632, 2.252], [1.573, 6.356, 2.252], [-4.718, 2.724, 2.919], [-3.145, 5.448, 2.919], [-1.573, 2.724, 2.919], [0.0, 5.448, 2.919], [0.0, 0.0, 2.919], [1.573, 2.724, 2.919], [3.145, 5.448, 2.919], [-4.719, 2.725, 4.811], [-3.144, 5.448, 4.822], [-1.575, 2.72, 4.818], [-0.004, 5.451, 4.818], [-0.0, -0.001, 4.826], [1.571, 2.722, 4.814], [3.148, 5.451, 4.819], [-6.283, 3.632, 5.392], [3.14, 3.632, 5.372], [-3.152, 3.626, 5.385], [-1.573, 6.355, 5.387], [-1.572, 0.91, 5.387], [-0.002, 3.632, 5.376], [1.572, 6.362, 5.381], [-3.154, 3.625, 7.35], [1.575, 6.349, 7.342], [3.132, 3.628, 7.331], [-0.012, 3.639, 7.338], [-6.29, 3.628, 7.361], [-1.565, 0.916, 7.37], [-1.568, 6.366, 7.372], [0.012, 0.014, 8.0], [-3.164, 5.44, 7.968], [3.14, 5.439, 7.982], [-1.581, 2.744, 8.005], [0.017, 5.446, 7.994], [1.558, 2.726, 8.007], [-4.72, 2.706, 8.071], [-3.108, 5.51, 9.858], [3.24, 5.434, 9.875], [6.211, 5.424, 9.94], [-1.54, 2.664, 9.919], [-0.08, 5.45, 9.899], [1.539, 2.788, 9.891], [-4.728, 2.689, 9.96], [-1.578, 6.37, 10.35], [-1.582, 0.916, 10.395], [3.15, 3.608, 10.406], [-6.304, 3.66, 10.476], [-3.152, 3.647, 10.457], [1.601, 6.272, 10.512], [-0.039, 3.662, 10.473], [-2.948, 3.951, 12.495], [-6.324, 3.983, 12.544], [3.241, 3.413, 12.532], [1.762, 5.659, 12.524], [-0.344, 4.13, 12.576], [3.326, 3.313, 15.17], [-0.558, 4.551, 15.149], [0.146, 0.498, 15.288], [-3.718, 1.951, 15.321], [-5.363, 3.738, 16.313], [-1.374, 2.344, 16.379], [-2.188, 6.389, 16.307], [1.736, 5.089, 16.342], [4.079, 5.513, 17.77], [0.142, 6.91, 17.73], [0.96, 2.798, 17.801], [-3.001, 4.139, 17.764], [3.306, 3.228, 18.927], [-0.655, 4.625, 18.836], [0.117, 0.528, 18.885], [-3.813, 1.879, 18.85]]}}], "notes_on_the_results": {"notes": ["the search could add or remove atoms at the chemical potentials given, as if from a reservoir, and the interface energy includes what that gained; had the two crystals been their only source, with pure elements left over or the alloy's proportions shifted, the same cells would give 1.71 J/m², or less if those elements reacted in turn"]}, "run_times": ["structure search with the learned potential PET-MAD, 4 runs (154 to 164 atoms): 704 to 778 s each on 16 vCPUs (AMD EPYC).", "r²SCAN relaxation in our DFT code, 2 runs (154 to 164 atoms): 163 to 360 s each on 16 vCPUs (Intel Xeon).", "r²SCAN single point in our DFT code (164 atoms): 1,135 s on 16 vCPUs (Intel Xeon).", "r²SCAN single point in our DFT code (154 atoms): 158 s on 16 vCPUs (Intel Xeon)."]}